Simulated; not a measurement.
{"material": "amorphous Hf₀.₇B₀.₃O₁.₅₉N₀.₁₈ on GaN", "family": "amorphous insulators on GaN and silicon carbide", "design": {"channel": "GaN", "host": "Hf", "guest": "B", "share": 0.3, "nitrogen": 0.1}, "what": "one cell of amorphous Hf₀.₇B₀.₃O₁.₅₉N₀.₁₈", "formula": "Hf28B12N8O62", "method": "Quenched from the melt with the learned potential PET-MAD, which also gave the vibrations, and relaxed with its cell in r²SCAN (our DFT code). The gap with vibrations is from one snapshot, so its difference from the gap at rest is noisy. A gap is at Γ. It passes over one filled level for every 20 anions, and up to as many empty ones that are spread over fewer than ten atoms. The optical permittivity is from r²SCAN in VASP.", "check_against_measurements": {"summary": "Barriers for holes were compared with 18 photoemission values from three groups, mostly of simple oxides on GaN. A change of insulator within one group's values was 0.63 eV off, against 1.03 eV for predicting no change, but among the metal oxides alone it was hardly better than predicting no change. Barriers for electrons failed the same check (1.6 eV off, no better than no change), and oxynitrides, the interface's own dipole and the other properties are unchecked.", "properties": {"barrier for holes": {"bar": "missed, with an error in a change of 0.63 eV, where 0.5 was allowed and predicting no change gives 1.03", "least_change_taken_as_resolved": "0.65 eV"}}, "failed": {"barrier for electrons": "an error in a change of 1.63 eV, against a bar of 0.50 and 1.60 for predicting no change"}}, "known_limit": "Against 12 measured cases on GaN and SiC, ten of this method's conduction edges were within about 0.8 eV, as often high as low. MgO's was about 3 eV too low, and that of an oxide of Al and Ti 1.5 eV too high. So a change in the barrier for electrons between insulators was no better than predicting none.", "caveats": ["By our own rule, a cell is partly crystallised if its cations' strongest Bragg peak is over half a perfect crystal's. Glassy ones have 0.15 to 0.4 of it, and some lie between.", "The hybrid's gaps of these glasses can miss those of real films by about 2 eV either way. Silica's is 9.9 eV against a measured 8.9 (Afanas'ev and Stesmans, 2000), and MgO's barriers on GaN are 2.3 eV for holes and 0.1 for electrons, against a measured 1.2 and 2.8 (Supardan and colleagues, 2019)."], "quench_ps": 13.8, "partly_crystallised": false, "density_g_cm3": 7.224, "optical_permittivity_zz": 3.66, "gap_ev": {"r2scan": 4.161, "hse06": 5.182, "dielectric_dependent_pbe0": 6.156, "dielectric_dependent_pbe0_with_vibrations": 5.731}, "cations": {"B": {"anions_around": 3.0, "median_bond_angstrom": 1.384}, "Hf": {"anions_around": 6.286, "median_bond_angstrom": 2.104}}, "largest_force_left_ev_angstrom": 0.054, "structure_from_learned_potential": {"lattice_angstrom": [[11.274, 0.0, 0.0], [0.0, 11.274, 0.0], [0.0, 0.0, 11.274]], "sites_fractional": [["Hf", 0.0366, 0.1535, 0.5678], ["O", 0.4502, 0.7149, 0.9195], ["O", 0.3176, 0.2336, 0.6561], ["Hf", 0.873, 0.1335, 0.8188], ["B", 0.2582, 0.5931, 0.5833], ["Hf", 0.8154, 0.8081, 0.1316], ["O", 0.6801, 0.2098, 0.7215], ["Hf", 0.3068, 0.1002, 0.5264], ["Hf", 0.0908, 0.6226, 0.0311], ["O", 0.1742, 0.0779, 0.6584], ["B", 0.1684, 0.7522, 0.1996], ["O", 0.9281, 0.8569, 0.3015], ["O", 0.2369, 0.9371, 0.4669], ["B", 0.6384, 0.9278, 0.2022], ["Hf", 0.6025, 0.0432, 0.7342], ["B", 0.5848, 0.5953, 0.4709], ["O", 0.9947, 0.9751, 0.5185], ["O", 0.6985, 0.9775, 0.5609], ["Hf", 0.5071, 0.7131, 0.6618], ["O", 0.5679, 0.5371, 0.7326], ["O", 0.6427, 0.3248, 0.9638], ["O", 0.7285, 0.4109, 0.604], ["N", 0.5762, 0.0363, 0.9236], ["Hf", 0.7386, 0.4287, 0.0895], ["O", 0.923, 0.6728, 0.0661], ["O", 0.7615, 0.2446, 0.1608], ["B", 0.5296, 0.4875, 0.2864], ["O", 0.2692, 0.8226, 0.8921], ["O", 0.9314, 0.546, 0.4888], ["O", 0.4704, 0.3679, 0.6657], ["O", 0.5557, 0.8542, 0.7593], ["O", 0.1178, 0.3886, 0.3392], ["N", 0.3956, 0.9587, 0.0114], ["O", 0.8049, 0.1194, 0.9776], ["Hf", 0.1369, 0.201, 0.2481], ["Hf", 0.7593, 0.2521, 0.5489], ["O", 0.9742, 0.9667, 0.783], ["O", 0.4743, 0.0536, 0.5931], ["O", 0.3918, 0.1235, 0.8582], ["O", 0.1698, 0.5117, 0.6142], ["Hf", 0.6432, 0.1694, 0.0477], ["O", 0.4076, 0.0917, 0.3658], ["O", 0.0733, 0.3092, 0.6388], ["N", 0.7424, 0.9916, 0.1823], ["Hf", 0.2208, 0.1735, 0.81], ["Hf", 0.8606, 0.9181, 0.6342], ["O", 0.0401, 0.5171, 0.8815], ["O", 0.9062, 0.417, 0.0677], ["Hf", 0.4495, 0.2692, 0.2938], ["O", 0.9848, 0.093, 0.2917], ["B", 0.5199, 0.475, 0.6409], ["O", 0.1491, 0.7962, 0.31], ["O", 0.8631, 0.7852, 0.4929], ["B", 0.8502, 0.7901, 0.3708], ["O", 0.5574, 0.9479, 0.2905], ["O", 0.2627, 0.6298, 0.4698], ["Hf", 0.0511, 0.9052, 0.9278], ["O", 0.1383, 0.4504, 0.083], ["O", 0.7406, 0.5275, 0.9337], ["N", 0.597, 0.5808, 0.3449], ["O", 0.8402, 0.5399, 0.7422], ["N", 0.2066, 0.3419, 0.8667], ["O", 0.8449, 0.7576, 0.7158], ["Hf", 0.0283, 0.3388, 0.9623], ["N", 0.7642, 0.7342, 0.2988], ["O", 0.1396, 0.798, 0.0913], ["O", 0.7046, 0.5893, 0.1615], ["O", 0.1573, 0.1581, 0.4316], ["O", 0.2073, 0.0336, 0.2294], ["Hf", 0.1962, 0.4978, 0.7978], ["Hf", 0.0738, 0.9536, 0.3609], ["Hf", 0.8605, 0.659, 0.8766], ["Hf", 0.8127, 0.6277, 0.5882], ["O", 0.199, 0.6332, 0.1928], ["O", 0.8726, 0.1292, 0.6335], ["B", 0.2905, 0.9302, 0.946], ["Hf", 0.382, 0.9969, 0.2034], ["O", 0.9203, 0.2822, 0.4703], ["B", 0.3311, 0.7163, 0.9133], ["O", 0.4425, 0.8074, 0.5291], ["B", 0.4487, 0.0499, 0.9334], ["O", 0.0427, 0.1716, 0.869], ["O", 0.6147, 0.8342, 0.1243], ["O", 0.4085, 0.4746, 0.2983], ["B", 0.69, 0.6357, 0.2731], ["Hf", 0.0412, 0.4178, 0.4999], ["O", 0.2591, 0.6176, 0.9247], ["Hf", 0.5777, 0.0321, 0.447], ["O", 0.031, 0.738, 0.8833], ["N", 0.6448, 0.6741, 0.5476], ["O", 0.6385, 0.1942, 0.4299], ["O", 0.8711, 0.3176, 0.8408], ["O", 0.7462, 0.7816, 0.9494], ["O", 0.3303, 0.6237, 0.6781], ["O", 0.035, 0.2151, 0.1034], ["Hf", 0.2379, 0.4555, 0.2302], ["O", 0.3972, 0.2827, 0.4772], ["O", 0.5028, 0.1484, 0.1616], ["O", 0.5812, 0.3918, 0.2294], ["Hf", 0.8802, 0.102, 0.146], ["Hf", 0.3155, 0.7895, 0.4117], ["B", 0.3975, 0.3014, 0.5968], ["O", 0.7604, 0.9876, 0.7753], ["O", 0.9423, 0.94, 0.0607], ["O", 0.2012, 0.0111, 0.9267], ["Hf", 0.7226, 0.4082, 0.7969], ["O", 0.5005, 0.5205, 0.5279], ["N", 0.2948, 0.2818, 0.2111], ["O", 0.3681, 0.8313, 0.251], ["Hf", 0.5761, 0.8432, 0.9456]]}, "structure_after_r2scan": {"lattice_angstrom": [[11.41, 0.035, -0.146], [0.035, 11.281, 0.116], [-0.146, 0.116, 11.131]], "sites_fractional": [["Hf", 0.0369, 0.1512, 0.5672], ["O", 0.4432, 0.7156, 0.9182], ["O", 0.3132, 0.2381, 0.6535], ["Hf", 0.8737, 0.1342, 0.8184], ["B", 0.2588, 0.591, 0.581], ["Hf", 0.815, 0.8065, 0.1303], ["O", 0.685, 0.2057, 0.7198], ["Hf", 0.3067, 0.0988, 0.5293], ["Hf", 0.0886, 0.6225, 0.0324], ["O", 0.1771, 0.077, 0.6595], ["B", 0.1685, 0.7532, 0.1997], ["O", 0.9297, 0.8575, 0.3025], ["O", 0.2381, 0.9353, 0.4706], ["B", 0.6401, 0.9279, 0.2025], ["Hf", 0.6081, 0.0403, 0.735], ["B", 0.5848, 0.596, 0.4711], ["O", 0.9975, 0.9737, 0.5208], ["O", 0.6997, 0.978, 0.5608], ["Hf", 0.5086, 0.7113, 0.663], ["O", 0.5659, 0.5338, 0.7341], ["O", 0.6441, 0.3239, 0.96], ["O", 0.7256, 0.4075, 0.6016], ["N", 0.5738, 0.0346, 0.9224], ["Hf", 0.7426, 0.426, 0.0907], ["O", 0.924, 0.6726, 0.0688], ["O", 0.762, 0.2411, 0.1605], ["B", 0.5351, 0.4856, 0.2852], ["O", 0.2635, 0.8249, 0.8916], ["O", 0.9288, 0.5459, 0.4907], ["O", 0.4705, 0.3662, 0.6643], ["O", 0.5612, 0.8502, 0.7602], ["O", 0.1209, 0.3889, 0.3429], ["N", 0.3973, 0.9555, 0.008], ["O", 0.8016, 0.1219, 0.9751], ["Hf", 0.1387, 0.2019, 0.2462], ["Hf", 0.7578, 0.2514, 0.5451], ["O", 0.9766, 0.9697, 0.7827], ["O", 0.4748, 0.0528, 0.5965], ["O", 0.3873, 0.1294, 0.8621], ["O", 0.1687, 0.5131, 0.611], ["Hf", 0.642, 0.1686, 0.0461], ["O", 0.4067, 0.0895, 0.3661], ["O", 0.0756, 0.3058, 0.6384], ["N", 0.7427, 0.9905, 0.1811], ["Hf", 0.2184, 0.1786, 0.8106], ["Hf", 0.8626, 0.9203, 0.6359], ["O", 0.0396, 0.5197, 0.8801], ["O", 0.9076, 0.4168, 0.0674], ["Hf", 0.4529, 0.2691, 0.2925], ["O", 0.9877, 0.0931, 0.292], ["B", 0.5168, 0.4746, 0.6402], ["O", 0.1497, 0.798, 0.3094], ["O", 0.8642, 0.789, 0.4955], ["B", 0.8533, 0.7905, 0.3715], ["O", 0.559, 0.9506, 0.2879], ["O", 0.2663, 0.628, 0.4655], ["Hf", 0.053, 0.9044, 0.9317], ["O", 0.1373, 0.4516, 0.0877], ["O", 0.7386, 0.526, 0.9337], ["N", 0.6022, 0.5779, 0.3455], ["O", 0.834, 0.542, 0.7432], ["N", 0.2037, 0.3458, 0.8713], ["O", 0.844, 0.759, 0.7172], ["Hf", 0.0268, 0.3401, 0.9602], ["N", 0.7699, 0.7305, 0.3003], ["O", 0.1386, 0.7999, 0.0891], ["O", 0.7128, 0.5843, 0.1648], ["O", 0.1565, 0.1549, 0.4314], ["O", 0.2087, 0.0359, 0.2272], ["Hf", 0.1939, 0.5017, 0.7987], ["Hf", 0.0751, 0.9534, 0.3637], ["Hf", 0.8562, 0.66, 0.8784], ["Hf", 0.8129, 0.6318, 0.5863], ["O", 0.2015, 0.6354, 0.1944], ["O", 0.8735, 0.1285, 0.6304], ["B", 0.2893, 0.9315, 0.9453], ["Hf", 0.3813, 0.0008, 0.2011], ["O", 0.9177, 0.2839, 0.4681], ["B", 0.3251, 0.7178, 0.913], ["O", 0.4461, 0.8102, 0.5277], ["B", 0.4479, 0.0505, 0.932], ["O", 0.0427, 0.1743, 0.8665], ["O", 0.6167, 0.8326, 0.1271], ["O", 0.4149, 0.4731, 0.2938], ["B", 0.6963, 0.6316, 0.2755], ["Hf", 0.038, 0.417, 0.4984], ["O", 0.2547, 0.6198, 0.9269], ["Hf", 0.5737, 0.029, 0.4481], ["O", 0.0253, 0.7404, 0.884], ["N", 0.6437, 0.6742, 0.5493], ["O", 0.6329, 0.1918, 0.4281], ["O", 0.871, 0.3185, 0.8392], ["O", 0.7406, 0.7775, 0.9513], ["O", 0.3301, 0.6222, 0.6778], ["O", 0.0326, 0.2138, 0.1009], ["Hf", 0.2403, 0.4563, 0.2355], ["O", 0.3973, 0.2809, 0.475], ["O", 0.5012, 0.151, 0.1584], ["O", 0.5852, 0.3907, 0.2285], ["Hf", 0.8799, 0.0994, 0.1452], ["Hf", 0.3162, 0.7908, 0.4116], ["B", 0.396, 0.3013, 0.595], ["O", 0.7649, 0.9857, 0.7784], ["O", 0.9406, 0.9399, 0.0589], ["O", 0.2009, 0.0135, 0.9288], ["Hf", 0.7206, 0.4078, 0.7962], ["O", 0.4973, 0.5255, 0.527], ["N", 0.2946, 0.2833, 0.2134], ["O", 0.3678, 0.8354, 0.2513], ["Hf", 0.5694, 0.8411, 0.9488]]}, "run_times": ["r²SCAN and HSE06 on the channel's crystal in our DFT code (4 atoms): 11 s on 16 vCPUs (Intel Xeon).", "melt, quench and vibrations of the glass with PET-MAD, 6 runs (110 atoms): 1,158 to 2,225 s each on 4 vCPUs (AMD EPYC, Intel Xeon).", "r²SCAN relaxation of the glass in our DFT code, 6 runs (110 atoms): 190 to 702 s each on 16 vCPUs (AMD EPYC, Intel Xeon).", "levels of the glass in our DFT code, once with HSE06 and twice with dielectric-dependent PBE0, 6 runs (110 atoms): 440 to 835 s each on 16 vCPUs (AMD EPYC, Intel Xeon).", "melt and quench of the insulator on the channel with PET-MAD, 10 runs (287 atoms): 635 to 1,714 s each on 16 vCPUs (AMD EPYC, Intel Xeon).", "r²SCAN relaxation of the stack in our DFT code, 10 runs (377 atoms): 452 to 825 s each on 16 vCPUs (AMD EPYC, Intel Xeon)."]}